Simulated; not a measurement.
{"step": "RhCl3* → RhCl2* + Cl*", "covered_by": "I*, 13 in the cell, or 8.2 a nm²", "face": "MnP-type RhSi(011)", "about": "Part of a network of reactions for the thermal atomic layer deposition of RhSi on itself. The slab was cut from the crystal at rev-vdW-DF2's lattice (a = 5.570, b = 3.107, c = 6.393 Å), and is 7.0 Å thick, with its lowest 50% of atoms held and Si outermost. In rev-vdW-DF2 it had the lowest surface energy of 38 endings of 9 low-index faces that aren't polar, each in its smallest cell, at chemical potentials midway between those of the film's equilibria with its two neighbouring solids. In rev-vdW-DF2's tests of this slab with Cl, CO and an adatom, a finer k-mesh than the energies' moved an energy of adsorption by up to 0.02 eV (1.2%), and more held layers by 0.05 eV (3.8%), where the percentages are of those energies' mean size. The film is taken to be this form of the crystal, though it may grow in another, or be amorphous.", "method": "Plane-wave PAW DFT in our DFT code. rev-vdW-DF2 made the structures and vibrations, from starts that learned potentials proposed, and r²SCAN+rVV10, optB88-vdW and RPBE are single points on those structures. optB88-vdW is close kin to rev-vdW-DF2, so their agreement shows little. RPBE has no dispersion, so it binds large fragments too weakly, to the slab and to each other. A star marks what is adsorbed. Energies are electronic, with no zero-point energy unless they say so. PET-MAD ran with D3 dispersion. The slab is Rh48Si48, with its lowest 48 atoms held, in a cell of 1.58 nm² by 25 Å, with a dipole correction. Its k-mesh is 2×2 shifted for structures and 2×2 shifted for energies, which are extrapolated from a Gaussian smearing of 0.2 eV. Each energy had a search for lower electronic states. rev-vdW-DF2's also tested for a magnet, and the other methods have spin only where it found one. In a bond or a structure the slab's atoms are marked (s) and the layer's (l), and z is from the slab's highest atom under the layer alone. Atoms count as bonded within 1.22 times the sum of their covalent radii plus 0.1 Å, and hollows of different stacking aren't told apart. Wavenumbers are with the slab held still, so by the reduced mass the stretch of a bond to one of its atoms is too low, by up to about half where that atom is much the lighter. The layer is held still too, so the stretch of a heavy atom's bond to one of its light atoms can be several times too low. The layer's copies are spectators, and whatever the equation names is added to them. Every structure has that same count, which stay whole on the slab but are arranged anew, and its energy is taken against the layer alone, as its own search arranged it, which needn't be the lowest way. What is added can squeeze the spectators into the rest of a small cell, which can cost more than on a wide face at this coverage. Only a metal atom that is added, bare or in a complex, may bond to spectators, and not if one of its ligands is their like. Any other bond to one counts as another species, and so as another step. Whether such a layer would form, or last at a process's temperature, isn't tested here. Each reactant and product is at its lowest found, in a cell of its own with the whole layer. But RhCl3* was sought by landing the free molecule, so a lower form may lie behind a barrier. A path may pass through such a form, and the values still count from the given one.", "the_layer_alone_in_rev-vdW-DF2": {"copies_by_their_bonds": {"I to 1 Si": 6, "I to 2 Rh and 1 Si": 4, "I to 2 Rh": 3}}, "search": "The learned potential PET-MAD began 18 scans and 40 guesses with the bonds half made, tried tops in 64 further arrangements of the spectators, and refined the lowest. DFT tried 1 of its lowest paths, and a lower one may exist. Moves between sites, of the spectators too, are taken to be faster than the step.", "known_errors": ["Against 15 barriers of small molecules on Ru, Rh, Ir and NiAl, derived from measurements (three are those of functionals that match molecular beams, one of them RPBE), the mean absolute error was 0.41 eV (46% of the mean size) in rev-vdW-DF2, 0.50 (55%) in r²SCAN+rVV10, 0.35 (39%) in optB88-vdW and 0.16 (18%) in RPBE. On average rev-vdW-DF2 put the 7 from the gas 0.56 eV (77%) too low, the 5 splittings on the surface 0.29 eV (31%) too low and the 3 recombinations 0.28 eV (22%) too high. In rev-vdW-DF2, 29 differences between them of over 0.2 eV (0.87 on average) were 58% off, and 86% had the right sign. So rev-vdW-DF2 missed our pass mark (0.2 eV and 25%, with differences under 50% off and 85% right in sign). RPBE met it. Trends between faces are barely tested. No measured case had a halogen, a precursor or a large ligand, or was on Mo or a silicide.", "In all 26 whole reactions that were checked against tabulated enthalpies (of metal halides, carbonyls and RuO₄), all four methods put the way from the gaseous precursor to the film too far uphill, by a mean 1.6 to 1.9 eV a molecule (47% to 57% of the mean size). Their spread doesn't show this error, and how it's shared among the steps is unknown.", "That check is of clean faces. Among spectators only two values were checked, water's binding among O on Ru and CO's barrier to burning among O on Rh (with 0.44 of a layer, against the measured 0.5), and the mean absolute error was 0.18 eV (20% of the mean size) in rev-vdW-DF2, 0.33 (37%) in r²SCAN+rVV10, 0.18 (21%) in optB88-vdW and 0.27 (30%) in RPBE. These are too few for a pass.", "A lower arrangement may exist. A fragment that is no step's reactant has seldom had such a start.", "Of 161 random states and tops on covered faces, a search twice as long from another seed found one lower by over 0.1 eV for 29 (18%), by 1.12 eV at most, and only a higher one for 25. It found one for 1 of the 2 that had none.", "In 14 random cases with no spin in the narrower cells, VASP's r²SCAN+rVV10 gave the saddles' heights over their two ends within 0.008 eV of this program's on average (1.0% of their mean size), and 0.04 eV at worst."], "outcome": "The top is a saddle that was converged on DFT's forces, with a negative curvature along its mode. DFT relaxations from its two sides gave the structures before and after it. Those could stop at 0.05 eV/Å, so either may be a shelf and no true minimum.", "top_above_the_reactants_eV": {"covered": {"rev-vdW-DF2": 0.66, "r²SCAN+rVV10": 0.7, "optB88-vdW": 0.67, "RPBE": 0.53, "range": "0.17 eV, 27% of their mean size (0.04 eV without RPBE)"}, "clean": {"r²SCAN+rVV10": 0.46, "optB88-vdW": 0.39, "RPBE": 0.5}}, "top_above_the_free_molecule_eV": {"covered": {"rev-vdW-DF2": -2.12, "r²SCAN+rVV10": -1.82, "optB88-vdW": -2.01, "RPBE": 0.35, "range": "2.47 eV, 157% of their mean size (0.30 eV without RPBE)", "signs": "differ, but only by RPBE's"}, "clean": {"rev-vdW-DF2": -4.41, "r²SCAN+rVV10": -4.51, "optB88-vdW": -4.44, "RPBE": -2.88}}, "rise_of_the_top_from_the_clean_face_eV": {"r²SCAN+rVV10": 2.69, "optB88-vdW": 2.43, "RPBE": 3.23, "signs": "agree"}, "entrance": "PET-MAD pressed the molecule through the layer onto the slab and lifted it off in several ways, and DFT relaxed only the highest point of the lowest one or two, with the height of its centre held and springs that keep its bonds from stretching far, which can raise it. A point whose layer then moved by over 0.8 Å is passed over, so the easiest way in may be lower. It lay 5.1 Å from the slab, and at -0.82 eV against the free molecule in rev-vdW-DF2. So no clear barrier over the gas was seen, but the potential may hide one further in. The layer moved by up to 0.5 Å in that relaxation, so a point further in may lie higher.", "rates": {"about": "By transition-state theory, at kT/h over the highest in free energy of the top and the two sides, with no tunnelling, diffusion or count of equivalent paths. Where two fragments meet, a constant is per site, and is to be multiplied by both coverages. The adsorbate's atoms vibrate harmonically on a rigid slab, with imaginary modes and those under 50 cm⁻¹ raised to that, which understates the entropy of what is loosely bound. They leave out the layer's own vibrations and the entropy of its arrangements. The products apart have no energy here, so no rise to them is counted.", "°C": [200, 300, 400], "forward": {"rev-vdW-DF2_zero_point_change_to_the_top_eV": -0.02, "rev-vdW-DF2_prefactor_over_the_top_at_300_°C_per_s": "5.1e+12", "log10_rate_constant_per_s": {"rev-vdW-DF2": [5.8, 7.1, 7.9], "r²SCAN+rVV10": [5.3, 6.6, 7.6], "optB88-vdW": [5.7, 7.0, 7.8], "RPBE": [7.2, 8.2, 8.9], "range": [1.9, 1.6, 1.3], "range_without_RPBE": [0.5, 0.5, 0.3]}}, "from_the_gas": {"about": "Of an ideal gas that is trapped at every collision, and then either leaves or takes this step, on 15 sites a nm². It assumes a free way to where the path begins, which may be a ready hole in the layer, so the real chance may be orders of magnitude lower.", "collisions_per_site_and_s_at_10_Pa": [5600.0, 5100.0, 4700.0], "log10_chance_per_collision_if_the_way_in_is_free": {"rev-vdW-DF2": [0.0, 0.0, 0.0], "r²SCAN+rVV10": [0.0, 0.0, 0.0], "optB88-vdW": [0.0, 0.0, 0.0], "RPBE": [-11.0, -10.1, -9.5], "range": [11.0, 10.1, 9.5], "range_without_RPBE": [0.0, 0.0, 0.0]}}}, "in_rev-vdW-DF2": {"apart": {"RhCl3*": "Rh to 1 Si; Cl to 1 Rh; Cl to 1 Si; Rh to a spectator's I"}, "along_the_path": {"before": {"eV_against_the_top_on_the_structures_mesh": -0.5, "parting_Rh1–Cl2_Å": 2.35, "bonded": "Rh to 1 Rh and 1 Si; Cl to 1 Rh; Cl to 1 Si; Rh to a spectator's I"}, "top": {"eV_against_the_top_on_the_structures_mesh": 0.0, "parting_Rh1–Cl2_Å": 2.85, "bonded": "Rh to 1 Rh and 1 Si; Cl to 2 Rh; Cl to 1 Si; Rh to a spectator's I (×2)"}, "after": {"eV_against_the_top_on_the_structures_mesh": -0.13, "parting_Rh1–Cl2_Å": 3.37, "bonded": "Rh to 2 Rh and 2 Si; Cl to 1 Rh; Cl to 1 Si; Rh to a spectator's I (×2)"}}, "at_the_top": {"bonds_to_the_slab_Å": {"Rh1–Si(s)": [2.23], "Rh1–Rh(s)": [2.89], "Cl2–Rh(s)": [2.41, 2.55], "Cl3–Si(s)": [2.19]}, "own_bonds_Å": {"Rh1–Cl3": 2.62, "Rh1–Cl4": 2.31}, "bader_charge_e": -1.59, "bader_charges_e": {"Rh1": -0.02, "Cl2": -0.43, "Cl3": -0.67, "Cl4": -0.47}, "work_function_eV": {"the_layer_alone": 5.02, "with_it": 5.32}, "wavenumbers_cm-1": "56 72 87 119 138 155 170 173 185 251 265 316", "to_the_nearest_spectators_Å": ["Rh1–I(l) 2.57", "Rh1–I(l) 3.15", "Cl3–I(l) 3.45"], "structure_Å": "Rh1 0.00 0.00 1.62; Cl2 -2.76 0.43 1.03; Cl3 -1.35 -2.20 2.09; Cl4 1.02 -0.02 3.70; Rh(s) -1.23 0.14 -0.99; Si(s) 1.10 0.53 -0.25; Rh(s) -3.88 1.18 -0.96; Si(s) -1.43 -2.17 -0.10; I(l) -0.32 2.54 1.81; I(l) 2.08 -2.35 1.32; I(l) -4.68 -2.45 1.23"}}, "doubts": ["Some of these results are doubtful; see the notes after them."], "notes_on_the_results": {"doubts": ["In rev-vdW-DF2 1 of 5 starts of RhCl3* on the clean face didn't stay as they were. The lowest of those became RhCl2* + Cl*, 0.15 eV below the given state, which may be short-lived.", "On PET-MAD 79 of 112 starts of RhCl3* on the clean face broke up, so it may split as it lands. Its state is only the lowest that stayed whole.", "On a rigid slab the saddle has no imaginary mode, so its lowest one is left out of the rates."]}, "run_times": ["a search for a fragment's layers with the learned potential PET-MAD (116 atoms): 2,621 s on 16 vCPUs (AMD EPYC).", "anneals by molecular dynamics, and relaxations with a learned potential, and not DFT (109 atoms): 103 s on one shared H100.", "relaxations with a learned potential, and not DFT (109 atoms): 1 s on one shared H100.", "rev-vdW-DF2 relaxation of a slab in our DFT code, 5 runs (109 atoms): 130 to 987 s each on 16 vCPUs (AMD EPYC, Intel Xeon).", "rev-vdW-DF2 single point on a slab in our DFT code, with a search for lower electronic states, 4 runs (109 to 113 atoms): 40 to 640 s each on 16 vCPUs (AMD EPYC, Intel Xeon).", "a search for a fragment's poses with the learned potential PET-MAD (100 atoms): 780 s on 16 vCPUs (AMD EPYC).", "a search for a step's saddles with the learned potential PET-MAD, 2 runs (100 to 113 atoms): 671 to 1,412 s each on 16 vCPUs (AMD EPYC, Intel Xeon).", "a search for a fragment's poses among spectators with the learned potential PET-MAD (113 atoms): 643 s on 16 vCPUs (AMD EPYC).", "rev-vdW-DF2 search for a saddle and its ends in our DFT code, with the learned potential PET-MAD choosing the steps (113 atoms): 756 s on 16 vCPUs (AMD EPYC).", "r²SCAN+rVV10 single point on a slab in our DFT code, with a search for lower electronic states, 2 runs (109 to 113 atoms): 368 to 383 s each on 16 vCPUs (Intel Xeon).", "optB88-vdW single point on a slab in our DFT code, with a search for lower electronic states, 2 runs (109 to 113 atoms): 44 to 65 s each on 16 vCPUs (AMD EPYC).", "RPBE single point on a slab in our DFT code, with a search for lower electronic states, 2 runs (109 to 113 atoms): 25 to 44 s each on 16 vCPUs (AMD EPYC).", "rev-vdW-DF2 force constants of an adsorbate by finite differences in our DFT code (113 atoms): 744 s on 16 vCPUs (Intel Xeon)."]}